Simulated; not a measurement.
{"formula": "ScNi2Ge", "space_group": "P6_3/mmc", "property": "plasma frequency and Fermi velocity", "method": {"name": "r²SCAN", "program": "The DFT code and BoltzTraP2 26.3.1", "known_error": "In our tests on 28 metals, its plasma frequencies missed the measured ones by 13% in the median and were mostly too high, most of all in the magnets Fe and FeSn, at 1.7 and 2.6 times the measured."}, "notes": ["BoltzTraP2 interpolated the bands from 392 irreducible k-points. The sums over the Fermi surface are at 300 K, without spin–orbit coupling. The plasma frequency is Drude's, unscreened. All electrons are taken to have one mean free path λ, which isn't calculated. Correlations that make electrons heavier are left out."], "structure": {"cell": {"a": 3.995, "c": 8.17}, "sites": [["Sc", "2c", "1/3", "2/3", 0.25], ["Ni", "4f", "1/3", "2/3", 0.5806], ["Ge", "2a", 0, 0, 0]], "relaxed_in": "r²SCAN", "starting_structure": "a calculated one from the Alexandria database"}, "values": {"plasma_frequency_eV": 4.54, "rms_fermi_velocity_1e5_m_per_s": 4.67, "resistivity_times_mean_free_path_1e-16_ohm_m2": 12.0, "lowest_plasma_frequency_eV": 2.86, "highest_plasma_frequency_eV": 5.19, "resistivity_times_mean_free_path_along_best_axis_1e-16_ohm_m2": 9.65, "resistivity_times_mean_free_path_along_worst_axis_1e-16_ohm_m2": 22.9}, "ground_state": {"method": "r²SCAN", "program": "dft", "energy_above_hull_meV_per_atom": 27, "magnetic_order": "none"}, "notes_on_the_results": {"notes": ["The plasma frequency is 5.19 eV in the ab plane and 2.86 along c, with a root mean square of 4.54. On their own k-mesh, these sums have 0.51 states per eV and atom at the Fermi level.", "The resistivity times λ is 9.65 × 10⁻¹⁶ Ω m² in the ab plane and 22.9 along c, with a harmonic mean of 12.0."]}, "run_times": {"this_property": ["r²SCAN single point with band energies, 2 runs (8 atoms, 500 k-points): 10 s (bands at 76 k-points) and 17 s (bands at 165 k-points) on 4 vCPUs (AMD EPYC).", "r²SCAN single point with band energies, 3 runs (8 atoms, 500 k-points): from 7 s (bands at 392 k-points) to 13 s (bands at 320 k-points) on 16 vCPUs (AMD EPYC), summing to 31 s.", "BoltzTraP2, band interpolation and Boltzmann transport, 3 runs (8 atoms, 6 bands): from 6 s (76 irreducible k-points) to 8 s (392 irreducible k-points) on 4 vCPUs (AMD EPYC), summing to 20 s.", "Together these used 11 vCPU-minutes."]}}